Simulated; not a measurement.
{"formula": "NbMnAs", "space_group": "P-62m", "property": "relaxed structure and formation energy", "method": {"name": "r²SCAN", "program": "dft", "known_error": "On magnetic metals in our tests, it missed measured formation enthalpies by 0.08 eV per atom and volumes by 2% on average. Its competing phases and elements may have used any of our builds. Put on one zero, their energies agreed within 0.13 meV per atom in nine of ten, but about one magnetic run in fifty ended in another state."}, "notes": ["A learned potential took the relaxation's first steps, and DFT finished it. No distortion of lower symmetry was looked for, except any that an order of spins or orbitals brings, so the crystal may be unstable against one.", "The hull is built from a list of measured and predicted phases of these elements, in the same method. Most of those were relaxed by a learned potential and then loosely by DFT, which in a few left the potential's cell as it was.", "In our tests the cohesive energies of 22 transition metals missed by 0.4 eV per atom on average, and a compound carries its elements' errors in proportion.", "The states at the Fermi level are averaged over about 0.1 eV.", "A label such as As1 counts that element's sites, in the structure's order.", "The formation energy is relative to bcc Nb, antiferromagnetic δ-Mn (lower in r²SCAN than its usual form) and black As (not its usual form).", "r²SCAN can give a metal moments that are too large, or that the real one lacks, and can choose the wrong order.", "r²SCAN's large moments on Mn made several metals' volumes over 5% too large in our tests."], "caution": "Some of these results are doubtful; see the notes after them.", "values": {"formation_energy_eV_per_atom": -0.519, "energy_above_hull_meV_per_atom": 9, "cohesive_energy_eV_per_atom": 4.7, "band_gap_eV": 0.0, "states_at_fermi_level_per_eV_per_atom": 0.47, "unenhanced_sommerfeld_coefficient_mJ_per_K2_per_mol_of_atoms": 1.11, "density_g_per_cm3": 8.14, "volume_Å3_per_atom": 15.15, "magnetic_order": "ferrimagnetic", "kind_of_order_is_decided_in_this_method": false, "net_moment_μB_per_formula_unit": 0.92, "dimensions_of_bonding": 3, "is_polar": false, "nearest_neighbours_Å": {"Mn–As": 2.46, "Nb–As": 2.69}, "neighbours": {"Nb": "5 As (4 at 2.69 and 1 at 2.70 Å), 6 Mn (2 at 2.87 and 4 at 2.97 Å) and 4 Nb at 3.47 Å", "Mn": "4 As (2 at 2.46 and 2 at 2.51 Å), 6 Nb (2 at 2.87 and 4 at 2.97 Å) and 2 Mn at 2.89 Å [MnAs₄ tetrahedron, angles 94 to 116°]", "As1": "6 Mn at 2.46 Å and 3 Nb at 2.70 Å [AsMn₆Nb₃ tricapped trigonal prism]", "As2": "3 Mn at 2.51 Å and 6 Nb at 2.69 Å [AsMn₃Nb₆ tricapped trigonal prism]"}, "lowest_mixture_of_other_formulas": [{"formula": "NbAs", "space_group": "I4_1md", "share_of_atoms": 0.667, "formation_energy_eV_per_atom": -0.792, "structure_is_from": "the Materials Project"}, {"formula": "Mn", "share_of_atoms": 0.333}], "energy_above_that_mixture_meV_per_atom": 9}, "structure": {"cell": {"a": 6.61, "c": 3.602}, "sites": [["Nb", "3f", 0.4088, 0, 0], ["Mn", "3g", 0.7472, 0, 0.5], ["As", "1a", 0, 0, 0], ["As", "2d", "1/3", "2/3", 0.5]], "relaxed_in": "r²SCAN", "before_relaxation": {"source": "a calculated one from the Alexandria database", "space_group": "P-62m", "cell": {"a": 6.535, "c": 3.576}, "sites": [["Nb", "3f", 0.4074, 0, 0], ["Mn", "3g", 0.7467, 0, 0.5], ["As", "1a", 0, 0, 0], ["As", "2d", "1/3", "2/3", 0.5]]}}, "notes_on_the_results": {"notes": ["Through its 5 As, Nb shares edges with 6 Nb and 6 Mn, and corners with 10 Nb (Nb–As–Nb 120 to 136°) and 6 Mn. Through its 4 As, Mn shares edges with 6 Nb and 2 Mn, and corners with 6 Nb and 10 Mn (Mn–As–Mn 94 to 140°).", "Another structure of this formula, one built by analogy with a form of NbNiAs, in space group Pnma, lies 7 meV per atom below the crystal. That structure has a formation energy of −0.526 eV per atom and 15.0 Å³ per atom, and is listed with 12 atoms in its primitive cell. On its own mesh of k-points, that structure's gap is zero in r²SCAN (a full calculation may find another magnetic order, and a gap that differs by about 1 eV).", "The magnetic order is undecided, since the lowest states are too close to rank with confidence.", "A non-collinear magnetic order, of which none was calculated, is likely to be lower.", "In its magnetic order, a distortion strains the crystal by up to 0.4% and shifts atoms by up to 0.04 Å, which is averaged out in the structure that is given."]}, "run_times": {"relaxation_and_ground_state": ["The learned potential PET-OMat, first guess at the structure, which DFT may not use (9 atoms): 8 s on 4 vCPUs (Intel Xeon).", "r²SCAN single point, 7 runs (spin-polarised): from 13 s (9 atoms, 112 k-points) to 54 s (9 atoms, 896 k-points) on 4 vCPUs (Intel Xeon), summing to 3.6 min.", "r²SCAN single point, 7 runs (spin-polarised): from 23 s (9 atoms, 720 k-points) to 49 s (18 atoms, 180 k-points, light settings) on 16 vCPUs (Intel Xeon), summing to 3.9 min.", "r²SCAN relaxation, 3 runs (spin-polarised): from 14 s (9 atoms, 360 k-points, 7 steps) to 76 s (18 atoms, 144 k-points, 6 steps) on 16 vCPUs (Intel Xeon), summing to 2.1 min.", "r²SCAN single point with band energies (9 atoms, 720 k-points, bands at 266 k-points, spin-polarised): 36 s on 16 vCPUs (Intel Xeon).", "Together these used 2.0 vCPU-hours."]}}